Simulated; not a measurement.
{"formula": "CuMnIn2Se4", "space_group": "I-42m", "property": "electric field gradients and quadrupole couplings", "method": {"name": "r²SCAN+rVV10", "program": "dft", "known_error": "In our tests on 74 crystals, none a known magnet or with a U, 83 quadrupole couplings lay typically 10% from the measured ones, but small ones can be far off, and in four salts with nearly degenerate d orbitals Fe's Mössbauer splittings were mostly 1.6 to 3 times too large."}, "notes": ["The gradients are for atoms at rest. Vzz is the tensor's principal value of largest size. A coupling is the size of eQVzz/h, for the isotope's tabulated quadrupole moment Q (Stone, IAEA, INDC(NDS)-0833, 2021).", "Spin–orbit coupling is left out, which can move the gradients at and beside In. In our tests it moved some heavy elements' by next to nothing, and Bi's in Bi₂Se₃ by over half.", "The gradients are those of the magnetic state, whose order, uneven filling of the orbitals or slight distortion can give a site a gradient or an asymmetry that the structure's symmetry forbids. Where it makes a site's atoms differ, the largest is given. An NQR line leaves out the hyperfine field of that order, which would split it.", "The remaining notes are on the crystal's structure and ground state.", "Without a U, r²SCAN+rVV10 can turn an insulating sulfide or selenide with moments into a metal, as r²SCAN did GaV₄S₈ in our tests, though most such metals had no gap in HSE06 either.", "r²SCAN+rVV10 can give a metal moments that are too large, or that the real one lacks, and can choose the wrong order."], "caution": "Some of these results are doubtful; see the notes after them.", "values": {"sites": {"Cu": {"Vzz_1e21_V_per_m2": 0.16, "asymmetry": 0.0, "Vzz_axis": "along c", "isotope": "63Cu", "quadrupole_coupling_size_MHz": 0.835, "highest_NQR_line_MHz": 0.417}, "Mn": {"Vzz_1e21_V_per_m2": 2.39, "asymmetry": 0.0, "isotope": "55Mn", "quadrupole_coupling_size_MHz": 19.1, "highest_NQR_line_MHz": 5.73}, "In": {"Vzz_1e21_V_per_m2": -1.37, "asymmetry": 0.0, "isotope": "115In", "quadrupole_coupling_size_MHz": 25.6, "highest_NQR_line_MHz": 4.26}, "Se": {"Vzz_1e21_V_per_m2": -11.7, "asymmetry": 0.89}}}, "structure": {"cell": {"a": 5.998, "c": 11.625}, "sites": [["Cu", "2a", 0, 0, 0], ["Mn", "2b", 0, 0, 0.5], ["In", "4d", 0, 0.5, 0.25], ["Se", "8i", 0.2433, 0.2433, 0.1102]], "relaxed_in": "r²SCAN+rVV10", "starting_structure": "a calculated one from the Alexandria database"}, "ground_state": {"method": "r²SCAN+rVV10", "program": "dft", "energy_above_hull_meV_per_atom": 120, "magnetic_order": "ferromagnetic"}, "notes_on_the_results": {"notes": ["By Löwdin's projections, Cu's d orbitals hold 9.83 electrons, and dxy + dx²−y² − (dxz + dyz)/2 − dz² is −0.03, with z along the axis of Vzz. These counts move charge from anions to cations, so they compare only between sites with like neighbours, and to about 0.03 electron. A positive imbalance makes Vzz more positive, but uneven p orbitals, which aren't counted, often outweigh it.", "At Mn, In and Se, a coarser mesh of k-points may change the gradient by up to a quarter, or by 0.04 × 10²¹ V/m² where it is small.", "Where the asymmetry is near 1, Vzz's sign and axis say little."]}, "run_times": {"this_property": ["r²SCAN+rVV10 single point with electric field gradients, 2 runs (8 atoms, spin-polarised): 65 s (972 k-points) and 2.0 min (2,025 k-points) on 16 vCPUs (AMD EPYC).", "r²SCAN+rVV10 single point (8 atoms, 600 k-points, spin-polarised): 54 s on 16 vCPUs (AMD EPYC).", "Together these used 63 vCPU-minutes."]}}